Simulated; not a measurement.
{"formula": "LaAuGa", "space_group": "Imm2", "property": "plasma frequency and Fermi velocity", "method": {"name": "r²SCAN", "program": "The DFT code and BoltzTraP2 26.3.1", "known_error": "In our tests on 28 metals, its plasma frequencies missed the measured ones by 13% in the median and were mostly too high, most of all in the magnets Fe and FeSn, at 1.7 and 2.6 times the measured."}, "notes": ["BoltzTraP2 interpolated the bands from 231 irreducible k-points. The sums over the Fermi surface are at 300 K, without spin–orbit coupling. The plasma frequency is Drude's, unscreened. All electrons are taken to have one mean free path λ, which isn't calculated. Correlations that make electrons heavier are left out."], "values": {"plasma_frequency_eV": 2.91, "rms_fermi_velocity_1e5_m_per_s": 4.24, "resistivity_times_mean_free_path_1e-16_ohm_m2": 27.9, "lowest_plasma_frequency_eV": 2.82, "highest_plasma_frequency_eV": 2.99, "resistivity_times_mean_free_path_along_best_axis_1e-16_ohm_m2": 23.5, "resistivity_times_mean_free_path_along_worst_axis_1e-16_ohm_m2": 31.0}, "structure": {"cell": {"a": 4.646, "b": 7.535, "c": 7.958}, "sites": [["La", "2a", 0, 0, 0], ["La", "2b", 0, 0.5, 0.0544], ["Au", "4d", 0, 0.2263, 0.3631], ["Ga", "4d", 0, 0.3093, 0.6962]], "relaxed_in": "r²SCAN", "starting_structure": "a calculated one, made by putting other elements into a structure from the Materials Project or the Crystallography Open Database and relaxing it with the learned potential PET-OMat"}, "ground_state": {"method": "r²SCAN", "program": "dft", "energy_above_hull_meV_per_atom": 0, "magnetic_order": "none"}, "notes_on_the_results": {"notes": ["The plasma frequency is 2.99 eV along a, 2.91 along c and 2.82 along b, with a root mean square of 2.91. On their own k-mesh, these sums have 0.42 states per eV and atom at the Fermi level.", "The resistivity times λ is 23.5 × 10⁻¹⁶ Ω m² along b, 30.5 along a and 31.0 along c, with a harmonic mean of 27.9."]}, "run_times": {"this_property": ["r²SCAN single point with band energies (6 atoms, 320 k-points, bands at 98 k-points): 24 s on 4 vCPUs (AMD EPYC).", "r²SCAN single point with band energies, 2 runs (6 atoms, 320 k-points): 11 s (bands at 231 k-points) and 17 s (bands at 320 k-points) on 16 vCPUs (AMD EPYC).", "BoltzTraP2, band interpolation and Boltzmann transport, 2 runs (6 atoms, 5 bands): 4 s (231 irreducible k-points) and 5 s (98 irreducible k-points) on 4 vCPUs (AMD EPYC).", "Together these used 9.7 vCPU-minutes."]}}